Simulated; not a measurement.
{"formula": "Y2Ta2C3", "space_group": "C2/m", "property": "electric field gradients and quadrupole couplings", "method": {"name": "r²SCAN", "program": "dft", "known_error": "In our tests on 74 crystals, 83 quadrupole couplings of various elements lay typically 10% from the measured ones, and within 25% four times in five, though small ones can be far off."}, "notes": ["The gradients are for atoms at rest. Vzz is the tensor's principal value of largest size. A coupling is the size of eQVzz/h, for the isotope's tabulated quadrupole moment Q (Stone, IAEA, INDC(NDS)-0833, 2021). A site's number counts its element's sites in the structure's order.", "Spin–orbit coupling is left out, which can move the gradients at and beside Ta. In our tests it moved some heavy elements' by next to nothing, and Bi's in Bi₂Se₃ by over half."], "caution": "Some of these results are doubtful; see the notes after them.", "values": {"sites": {"Y": {"Vzz_1e21_V_per_m2": -2.39, "asymmetry": 0.95}, "Ta": {"Vzz_1e21_V_per_m2": -40.7, "asymmetry": 0.71, "Vzz_axis": "towards a neighbouring C", "isotope": "181Ta", "quadrupole_coupling_size_MHz": 3119, "highest_NQR_line_MHz": 633}, "C1": {"Vzz_1e21_V_per_m2": -2.17, "asymmetry": 0.08}, "C2": {"Vzz_1e21_V_per_m2": 0.44, "asymmetry": 0.37}}}, "structure": {"cell": {"a": 11.727, "b": 3.388, "c": 5.784, "beta": 108.68}, "sites": [["Y", "4i", 0.3892, 0, 0.1662], ["Ta", "4i", 0.1482, 0, 0.334], ["C", "2a", 0, 0, 0], ["C", "4i", 0.2546, 0, 0.7291]], "relaxed_in": "r²SCAN", "starting_structure": "a calculated one from the Alexandria database"}, "ground_state": {"method": "r²SCAN", "program": "dft", "energy_above_hull_meV_per_atom": 1, "magnetic_order": "none"}, "notes_on_the_results": {"notes": ["By Löwdin's projections, Ta's d orbitals hold 3.71 electrons, and dxy + dx²−y² − (dxz + dyz)/2 − dz² is 0.00, with z along the axis of Vzz. These counts move charge from anions to cations, so they compare only between sites with like neighbours, and to about 0.03 electron. A positive imbalance makes Vzz more positive, but uneven p orbitals, which aren't counted, often outweigh it.", "At Y, C1 and C2, a coarser mesh of k-points may change the gradient by up to a quarter, or by 0.04 × 10²¹ V/m² where it is small.", "Where the asymmetry is near 1, Vzz's sign and axis say little."]}, "run_times": {"this_property": ["r²SCAN single point with electric field gradients, 2 runs (7 atoms): 12 s (1,760 k-points) and 21 s (3,888 k-points) on 16 vCPUs (AMD EPYC).", "r²SCAN single point (7 atoms, 972 k-points): 10 s on 16 vCPUs (Intel Xeon).", "Together these used 11 vCPU-minutes."]}}